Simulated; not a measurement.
{"material": "amorphous SiO₂/largely crystalline HfO₂ with an oxide layer of 75% Nb and 25% La", "family": "dipole layers between amorphous silica and largely crystalline hafnia", "design": {"dopant": "Nb", "codopant": "La", "share": 25}, "added_cations_1e14_per_cm2": {"La": 1.81, "Nb": 5.44}, "method": "Learned potentials made this structure. NEP89 quenched the two films, and PET-MAD relaxed them, and then, with every mass set to 25 u, melted the middle of the stack at 5000 K, held it at 3200 K for 4.5 ps, cooled it to 1400 K in 9 ps and then to 100 K, and relaxed it. r²SCAN at 500 eV (PAW, Γ point, dipole correction) then relaxed it for up to 12 steps, towards 0.12 eV/Å. Atoms tagged 0 stayed where the potentials put them, and those tagged 2 moved as one body. The undoped stacks' and crystalline oxides' values were calculated beforehand in the DFT code, with the same PAW files. A threshold shift is the vacuum step of a blank, which is the same stack with a layer of HfO₂, less this stack's.", "check_against_measurements": "This method missed its check: for six elements, differences between mean shifts were 0.32 V off, where 0.25 was allowed and predicting no change gives 0.44. That supports a large change's direction, and not its size. The other quantities are unchecked. No measured shift was compared for Nb.", "limits": "There is no silicon channel, gate metal or fixed charge, and the layer was put at the interface by hand. The potentials have no explicit long-range electrostatics. PET-MAD's energies favour large dipoles more than r²SCAN's do, so it probably exaggerates differences between layers. The slab's free faces can set its gap. The melt's height is fixed by an assumed volume for each oxide, which the added thickness mostly repeats.", "note": "This is one small glass. Its step scatters from glass to glass by 0.6 to 1.2 V, depending on the layer, so only the mean of many is a prediction. A state's shares are as the DFT code divides it among the atoms, and another division would give other shares.", "zero_of_the_shifts": "The blank only adds HfO₂ to HfO₂, which should shift nothing, yet its vacuum step lies 0.26 ± 0.05 V from that of the stack with no layer, for an unknown cause. So the zero of these shifts is unsure by about that much, and those from the blank were mostly more negative than the measured ones. This layer's mean shift is negative from the blank and positive from the stack with no layer, so the calculation doesn't show which way it moves a threshold.", "threshold_shift_of_all_cells_V": {"mean": -0.256, "standard_error": 0.071, "cells": 127, "mean_from_the_stack_with_no_layer": 0.009}, "r2SCAN": {"vacuum_step_hafnia_less_silica_eV": -1.599, "slab_gap_eV": 3.266, "highest_filled_state_shares": {"O": 0.94, "Si": 0.0, "Hf": 0.05, "Nb": 0.0, "La": 0.0}, "lowest_empty_state_shares": {"O": 0.31, "Si": 0.0, "Hf": 0.08, "Nb": 0.6, "La": 0.01}, "threshold_shift_V": 0.683, "largest_force_left_eV_per_angstrom": 0.086, "dopants": {"La": {"effective_coordination_number": 5.78, "oxygen_bond_angstrom": 2.406, "share_of_its_oxygens_on_Si": 0.09, "share_of_its_oxygens_on_Hf": 0.73}, "Nb": {"effective_coordination_number": 5.08, "oxygen_bond_angstrom": 1.953, "share_of_its_oxygens_on_Si": 0.16, "share_of_its_oxygens_on_Hf": 0.52}}, "Si_O_Si_bridges": 43, "oxygens_on_one_Si": 10, "O_O_bonds": 0}, "structure_from_the_learned_potentials": {"cell_angstrom": [10.5, 10.5, 30.0], "elements": "O O O O O O O O O O Si O O Si O Si O Si Si Si O O Si O Si Si O O O O O O O O O Si Si Si Si O O O O Si Si Si Si O O O O O O Si O Si Si Si O Si Si O O O Si O O O O O O O O O Hf O O Hf O O O O Hf Hf O Hf Hf O O O O O O O Hf Hf Hf O O O Hf O O O O Hf O O O O O Hf Hf O O O O Hf O O O Hf Hf O O Hf Hf O O O Hf O Hf O O Hf Hf O Hf O Hf O O O O Nb O O O O La O O O Nb O Nb O O La O O O Nb O O O O Nb Nb", "tags": "11111101011001100110110011000111111010000000110010101101010001010100000021221212222211112112111112211221111222121222221121212211222221111121221111111111111111111111111111", "positions_angstrom": [[5.189, 7.966, 10.863], [2.625, 0.656, 13.748], [9.903, 7.579, 12.744], [0.74, 0.871, 10.436], [9.734, 3.322, 9.972], [10.02, 2.282, 17.654], [4.453, 9.65, 6.844], [8.041, 9.604, 12.748], [8.537, 1.467, 6.396], [9.689, 5.711, 11.118], [4.383, 8.375, 12.251], [7.376, 3.233, 5.083], [0.946, 4.693, 7.085], [0.556, 3.333, 13.341], [6.162, 0.026, 10.681], [6.876, 3.673, 9.006], [5.668, 2.308, 6.608], [6.599, 10.242, 12.247], [0.63, 2.514, 10.307], [7.638, 4.477, 6.124], [7.544, 4.683, 10.056], [6.956, 2.125, 9.469], [7.037, 1.801, 5.868], [3.736, 7.984, 8.903], [8.96, 3.556, 17.603], [10.297, 10.265, 9.65], [4.227, 7.091, 6.497], [0.634, 2.072, 6.676], [2.06, 8.692, 6.978], [4.944, 5.026, 15.555], [9.893, 2.338, 13.845], [3.883, 5.808, 10.465], [6.457, 1.153, 12.982], [9.429, 9.536, 10.778], [1.655, 6.377, 11.848], [10.15, 5.696, 7.108], [0.12, 6.17, 12.327], [1.544, 3.213, 7.414], [5.978, 0.838, 9.255], [6.539, 0.26, 5.491], [0.088, 8.867, 8.81], [5.784, 6.479, 8.473], [7.687, 3.846, 7.622], [4.573, 2.698, 7.734], [1.891, 9.731, 13.455], [4.723, 6.97, 9.664], [0.469, 8.68, 7.228], [9.09, 5.178, 5.983], [5.484, 9.29, 12.965], [5.279, 3.87, 8.648], [0.343, 9.937, 12.934], [10.352, 9.984, 6.452], [1.035, 3.057, 11.792], [9.556, 9.135, 12.338], [9.738, 0.863, 8.583], [3.21, 5.88, 11.967], [5.798, 6.813, 6.866], [9.166, 4.845, 9.907], [4.536, 1.378, 8.69], [9.944, 0.983, 6.982], [3.575, 8.362, 7.314], [3.163, 8.428, 17.172], [6.461, 5.6, 6.037], [3.268, 3.304, 16.543], [6.073, 9.755, 6.707], [6.829, 3.499, 14.096], [9.519, 5.755, 8.601], [6.605, 8.215, 6.555], [3.15, 3.108, 7.073], [6.627, 10.364, 8.123], [1.504, 2.949, 9.001], [10.481, 7.232, 6.711], [4.64, 1.39, 23.1], [4.135, 5.527, 18.796], [1.138, 8.111, 24.49], [1.135, 9.365, 22.906], [10.042, 0.246, 21.281], [6.387, 5.526, 23.389], [5.945, 2.499, 16.729], [1.14, 6.639, 23.102], [6.386, 4.151, 24.86], [8.134, 9.367, 22.907], [9.888, 5.528, 23.389], [4.64, 2.859, 24.491], [7.926, 3.301, 18.856], [1.182, 4.281, 20.755], [6.497, 1.646, 19.542], [9.879, 8.185, 20.318], [8.137, 6.642, 23.099], [9.44, 5.083, 17.612], [4.645, 0.341, 15.733], [1.141, 4.113, 22.91], [0.768, 10.372, 18.947], [6.108, 0.302, 21.199], [9.528, 1.502, 15.622], [1.073, 9.431, 20.721], [7.904, 9.066, 16.159], [2.89, 1.712, 24.917], [2.887, 4.152, 24.868], [4.342, 2.491, 14.435], [8.129, 4.255, 20.76], [9.883, 1.713, 24.917], [2.89, 6.963, 24.917], [6.304, 5.288, 21.251], [6.436, 8.289, 20.784], [1.214, 9.57, 16.728], [1.014, 1.037, 15.746], [6.387, 9.403, 24.865], [8.138, 1.394, 23.091], [4.638, 6.641, 23.098], [1.127, 5.565, 19.158], [9.885, 0.277, 23.39], [4.375, 4.26, 20.724], [6.386, 6.96, 24.916], [9.888, 6.962, 24.915], [4.644, 9.366, 22.905], [4.635, 4.114, 22.908], [2.887, 0.277, 23.389], [4.933, 0.272, 19.034], [2.747, 3.093, 20.551], [1.137, 1.389, 23.106], [2.589, 6.958, 18.667], [4.639, 8.111, 24.489], [9.844, 5.408, 21.376], [2.888, 9.404, 24.858], [8.138, 2.861, 24.486], [9.845, 1.215, 19.485], [3.006, 10.287, 21.194], [8.138, 4.119, 22.904], [6.392, 1.71, 24.914], [8.137, 8.111, 24.491], [9.886, 4.154, 24.861], [6.39, 0.274, 23.389], [2.895, 5.479, 21.325], [8.073, 0.566, 19.021], [9.86, 6.756, 18.629], [8.228, 7.745, 21.264], [6.063, 8.955, 17.075], [1.138, 2.862, 24.494], [4.368, 8.372, 19.296], [2.889, 5.524, 23.394], [9.883, 9.404, 24.862], [2.094, 7.846, 20.278], [2.76, 0.458, 17.195], [1.767, 8.995, 14.895], [6.154, 1.957, 14.661], [6.859, 2.732, 21.089], [10.051, 3.028, 20.418], [8.139, 6.266, 19.839], [4.085, 6.92, 12.894], [7.483, 5.402, 15.236], [0.819, 7.764, 17.708], [5.085, 3.147, 19.117], [6.541, 5.135, 17.396], [4.748, 9.569, 20.729], [2.893, 9.072, 12.31], [2.892, 1.503, 15.432], [2.272, 5.858, 15.483], [7.758, 7.611, 14.95], [6.222, 7.016, 18.649], [3.302, 4.563, 12.856], [0.047, 4.934, 13.415], [8.414, 7.805, 17.682], [3.224, 4.582, 14.813], [8.5, 3.287, 16.075], [1.759, 3.168, 14.456], [9.738, 9.929, 16.313], [7.637, 0.644, 15.426], [5.011, 3.955, 17.322], [4.397, 9.845, 17.366]]}, "structure_after_r2SCAN": {"cell_angstrom": [10.5, 10.5, 30.0], "elements": "O O O O O O O O O O Si O O Si O Si O Si Si Si O O Si O Si Si O O O O O O O O O Si Si Si Si O O O O Si Si Si Si O O O O O O Si O Si Si Si O Si Si O O O Si O O O O O O O O O Hf O O Hf O O O O Hf Hf O Hf Hf O O O O O O O Hf Hf Hf O O O Hf O O O O Hf O O O O O Hf Hf O O O O Hf O O O Hf Hf O O Hf Hf O O O Hf O Hf O O Hf Hf O Hf O Hf O O O O Nb O O O O La O O O Nb O Nb O O La O O O Nb O O O O Nb Nb", "tags": "11111101011001100110110011000111111010000000110010101101010001010100000021221212222211112112111112211221111222121222221121212211222221111121221111111111111111111111111111", "positions_angstrom": [[5.217, 8.019, 10.839], [2.667, 0.957, 13.629], [9.964, 7.714, 12.721], [0.745, 0.902, 10.435], [9.753, 3.371, 10.028], [10.191, 2.705, 17.569], [4.453, 9.65, 6.844], [8.109, 9.779, 12.77], [8.537, 1.467, 6.396], [9.606, 5.818, 11.123], [4.408, 8.496, 12.205], [7.376, 3.233, 5.083], [0.946, 4.693, 7.085], [0.686, 3.521, 13.284], [6.168, 0.051, 10.689], [6.876, 3.673, 9.006], [5.668, 2.308, 6.608], [6.633, 10.332, 12.258], [0.651, 2.549, 10.32], [7.638, 4.477, 6.124], [7.538, 4.688, 10.056], [6.965, 2.123, 9.454], [7.037, 1.801, 5.868], [3.736, 7.984, 8.903], [9.133, 3.978, 17.497], [10.315, 10.282, 9.643], [4.227, 7.091, 6.497], [0.634, 2.072, 6.676], [2.06, 8.692, 6.978], [5.055, 5.375, 15.396], [10.008, 2.543, 13.785], [3.923, 5.839, 10.427], [6.43, 1.25, 12.962], [9.441, 9.581, 10.777], [1.638, 6.522, 11.64], [10.15, 5.696, 7.108], [0.142, 6.317, 12.233], [1.544, 3.213, 7.414], [5.978, 0.838, 9.255], [6.539, 0.26, 5.491], [0.088, 8.867, 8.81], [5.784, 6.479, 8.473], [7.687, 3.846, 7.622], [4.573, 2.698, 7.734], [1.981, 9.992, 13.395], [4.755, 7.005, 9.654], [0.469, 8.68, 7.228], [9.09, 5.178, 5.983], [5.564, 9.314, 12.958], [5.279, 3.87, 8.648], [0.406, 10.084, 12.91], [10.352, 9.984, 6.452], [1.138, 3.139, 11.756], [9.61, 9.272, 12.348], [9.738, 0.863, 8.583], [3.172, 6.0, 11.867], [5.798, 6.813, 6.866], [9.155, 4.881, 9.927], [4.536, 1.378, 8.69], [9.944, 0.983, 6.982], [3.575, 8.362, 7.314], [3.375, 8.793, 17.083], [6.461, 5.6, 6.037], [3.412, 3.685, 16.442], [6.073, 9.755, 6.707], [6.998, 3.689, 13.931], [9.519, 5.755, 8.601], [6.605, 8.215, 6.555], [3.15, 3.108, 7.073], [6.627, 10.364, 8.123], [1.504, 2.949, 9.001], [10.481, 7.232, 6.711], [4.874, 1.854, 22.984], [4.352, 5.921, 18.666], [1.372, 8.575, 24.373], [1.369, 9.829, 22.79], [10.275, 0.706, 21.182], [6.62, 5.991, 23.273], [6.067, 2.848, 16.622], [1.374, 7.104, 22.986], [6.62, 4.616, 24.743], [8.368, 9.831, 22.79], [10.121, 5.992, 23.273], [4.873, 3.324, 24.375], [8.102, 3.748, 18.764], [1.418, 4.705, 20.653], [6.684, 2.096, 19.444], [10.09, 8.636, 20.229], [8.371, 7.106, 22.983], [9.652, 5.484, 17.53], [4.798, 0.644, 15.566], [1.374, 4.578, 22.793], [0.969, 10.8, 18.839], [6.308, 0.782, 21.088], [9.658, 1.836, 15.596], [1.293, 9.867, 20.617], [8.091, 9.382, 16.07], [3.123, 2.176, 24.801], [3.121, 4.617, 24.752], [4.46, 2.804, 14.341], [8.343, 4.701, 20.65], [10.116, 2.177, 24.8], [3.123, 7.427, 24.801], [6.514, 5.805, 21.142], [6.684, 8.796, 20.624], [1.382, 9.958, 16.689], [1.15, 1.375, 15.719], [6.621, 9.867, 24.748], [8.372, 1.859, 22.975], [4.871, 7.106, 22.982], [1.355, 5.967, 19.055], [10.119, 0.741, 23.274], [4.628, 4.667, 20.618], [6.62, 7.425, 24.8], [10.121, 7.427, 24.799], [4.877, 9.83, 22.788], [4.868, 4.579, 22.792], [3.121, 0.741, 23.273], [5.168, 0.675, 18.903], [2.976, 3.515, 20.486], [1.37, 1.854, 22.99], [2.804, 7.361, 18.603], [4.873, 8.575, 24.373], [10.087, 5.868, 21.259], [3.122, 9.868, 24.742], [8.371, 3.325, 24.369], [10.063, 1.654, 19.394], [3.232, 10.735, 21.074], [8.371, 4.583, 22.787], [6.626, 2.174, 24.798], [8.37, 8.576, 24.374], [10.12, 4.619, 24.744], [6.624, 0.739, 23.272], [3.146, 5.917, 21.199], [8.284, 1.027, 18.957], [10.074, 7.142, 18.556], [8.436, 8.206, 21.147], [6.256, 9.323, 16.968], [1.371, 3.327, 24.377], [4.581, 8.781, 19.203], [3.122, 5.989, 23.278], [10.116, 9.868, 24.746], [2.3, 8.281, 20.196], [2.969, 0.84, 17.095], [1.927, 9.334, 14.868], [6.269, 2.202, 14.579], [6.937, 3.269, 20.977], [10.248, 3.476, 20.326], [8.358, 6.685, 19.76], [3.998, 7.056, 12.825], [7.557, 5.682, 15.021], [1.036, 8.161, 17.665], [5.242, 3.541, 18.988], [6.69, 5.51, 17.222], [4.972, 10.017, 20.599], [2.975, 9.301, 12.261], [3.025, 1.817, 15.295], [2.33, 6.189, 15.332], [7.958, 7.89, 14.906], [6.435, 7.382, 18.538], [3.234, 4.702, 12.769], [0.162, 5.106, 13.336], [8.619, 8.199, 17.629], [3.308, 4.91, 14.724], [8.65, 3.671, 15.988], [1.861, 3.426, 14.43], [9.902, 10.277, 16.259], [7.78, 0.965, 15.378], [5.144, 4.332, 17.193], [4.593, 10.212, 17.246]]}, "run_times": ["melt and quench of 2 cells with the learned potential PET-MAD, 64 runs (170 atoms): 2,543 to 5,488 s each on 4 vCPUs (AMD EPYC, Intel Xeon).", "r²SCAN relaxation, 128 runs (170 atoms): 110 to 845 s each on 16 vCPUs (AMD EPYC, Intel Xeon).", "HSE06 single point, 4 runs (170 atoms): 463 to 545 s each on 16 vCPUs (AMD EPYC)."]}